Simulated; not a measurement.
{"formula": "LuCl3", "space_group": "C2/m", "property": "electric field gradients and quadrupole couplings", "method": {"name": "r²SCAN+rVV10", "program": "dft", "known_error": "In our tests on 74 crystals, 83 quadrupole couplings of various elements lay typically 10% from the measured ones, and within 25% four times in five, though small ones can be far off."}, "notes": ["The gradients are for atoms at rest. Vzz is the tensor's principal value of largest size. A coupling is the size of eQVzz/h, for the isotope's tabulated quadrupole moment Q (Stone, IAEA, INDC(NDS)-0833, 2021). A site's number counts its element's sites in the structure's order.", "Spin–orbit coupling is left out, which can move the gradients at and beside Lu. In our tests it moved some heavy elements' by next to nothing, and Bi's in Bi₂Se₃ by over half.", "The remaining notes are on the crystal's structure and ground state.", "The gap of a halide in r²SCAN+rVV10 is typically 25 to 35% too narrow, by our tests."], "structure": {"cell": {"a": 6.645, "b": 11.477, "c": 6.317, "beta": 110.34}, "sites": [["Lu", "4g", 0, 0.1664, 0], ["Cl", "4i", 0.2217, 0, 0.2489], ["Cl", "8j", 0.2422, 0.1775, 0.7571]], "relaxed_in": "r²SCAN+rVV10", "starting_structure": "a calculated one from the Alexandria database"}, "values": {"sites": {"Lu": {"Vzz_1e21_V_per_m2": 2.51, "asymmetry": 0.21, "isotope": "175Lu", "quadrupole_coupling_size_MHz": 212, "highest_NQR_line_MHz": 45.2}, "Cl1": {"Vzz_1e21_V_per_m2": -4.69, "asymmetry": 0.41, "Vzz_axis": "at 88° to its shortest bond (to Lu)", "isotope": "35Cl", "quadrupole_coupling_size_MHz": 9.26, "highest_NQR_line_MHz": 4.76}, "Cl2": {"Vzz_1e21_V_per_m2": -4.61, "asymmetry": 0.45, "Vzz_axis": "at 88° to its shortest bond (to Lu)", "isotope": "35Cl", "quadrupole_coupling_size_MHz": 9.1, "highest_NQR_line_MHz": 4.7}}}, "ground_state": {"method": "r²SCAN+rVV10", "program": "dft", "energy_above_hull_meV_per_atom": 0, "magnetic_order": "none"}, "notes_on_the_results": {"notes": ["By Löwdin's projections, Cl1's p orbital along the axis of Vzz holds 1.85 electrons, and the two across it 1.78 each on average; Cl2's p orbital along the axis of Vzz holds 1.85 electrons, and the two across it 1.78 each on average. These counts move charge from anions to cations, so they compare only between sites with like neighbours, and to about 0.03 electron. In our tests an imbalance of under 0.2 electron followed the gradient poorly."]}, "run_times": {"this_property": ["r²SCAN+rVV10 single point with electric field gradients (8 atoms, 192 k-points): 33 s on 4 vCPUs (Intel Xeon).", "r²SCAN+rVV10 single point (8 atoms, 192 k-points): 40 s on 4 vCPUs (Intel Xeon).", "Together these used 4.9 vCPU-minutes."]}}